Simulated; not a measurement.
{"formula": "C10H24Cl3CuN", "space_group": "P-1", "property": "effective masses", "method": {"name": "r²SCAN+rVV10 without spin–orbit coupling or phonons, as the bare bands' conductivity masses, averaged over each edge's carriers at 300 K", "program": "The DFT code and BoltzTraP2 26.3.1"}, "notes": ["A carrier's mass is the harmonic mean over directions.", "The distance to the next band is the least at one k-point, among the states within 0.1 eV of the edge.", "A density-of-states mass is that of one band with both spins which would hold as many carriers.", "The moments are held in their order, which a real crystal may have lost at 300 K. Another order, even of nearly the same energy, can halve or double a heavy mass.", "Values are capped at 50 mₑ. A heavier mass is only rough, and the interpolation's noise can make it far too light.", "Coordinates of k are in the reciprocal axes of the conventional cell.", "The remaining notes are on the crystal's structure and ground state.", "r²SCAN binds monovalent Cu in halides too weakly against divalent Cu and the metal, by 0.3 to 0.5 eV for each Cu atom in our tests against measurement. So it makes the real CuCl, CuBr and CuI unstable, and halides with less Cu too stable.", "Without a U, the gap in r²SCAN+rVV10 of a compound with moments on an open d shell can be several times too narrow.", "r²SCAN+rVV10 can choose the wrong magnetic order, or give one to a crystal that really has none."], "caution": "Some of these results are doubtful; see the notes after them.", "structure": {"cell": {"a": 7.774, "b": 9.926, "c": 10.461, "alpha": 72.33, "beta": 69.12, "gamma": 74.36}, "sites": [["N", "2i", 0.2002, 0.3069, 0.2255], ["H", "2i", -0.0601, 0.164, 0.4697], ["H", "2i", -0.0228, 0.3062, 0.1595], ["H", "2i", 0.075, 0.4659, 0.7613], ["H", "2i", 0.2092, 0.8299, 0.6264], ["H", "2i", 0.13, 0.5663, 0.5845], ["H", "2i", 0.0168, 0.0686, 0.3332], ["H", "2i", 0.1326, 0.32, 0.434], ["H", "2i", 0.2678, 0.5553, 0.6908], ["H", "2i", 0.2127, 0.4115, 0.1703], ["H", "2i", 0.1791, 0.2931, 0.9695], ["H", "2i", 0.3385, 0.4954, 0.2885], ["H", "2i", 0.2498, 0.0555, 0.4262], ["H", "2i", 0.3652, 0.3799, 0.9377], ["H", "2i", 0.2861, 0.1074, 0.1689], ["H", "2i", 0.3471, 0.1224, 0.5168], ["H", "2i", 0.3204, 0.2486, 0.7159], ["H", "2i", 0.4064, 0.8437, 0.109], ["H", "2i", 0.4332, 0.3701, 0.4186], ["H", "2i", 0.4452, 0.8421, 0.3345], ["H", "2i", 0.4685, 0.202, 0.1302], ["H", "2i", 0.5084, 0.3348, 0.6861], ["H", "2i", 0.5277, 0.3538, 0.2415], ["H", "2i", 0.4794, 0.095, 0.3469], ["H", "2i", 0.5926, 0.9298, 0.0785], ["Cu", "2i", 0.0784, 0.835, 0.0895], ["C", "2i", -0.0644, 0.1673, 0.3656], ["C", "2i", -0.0069, 0.3027, 0.26], ["C", "2i", 0.1252, 0.5628, 0.6911], ["C", "2i", 0.2606, 0.2852, 0.3558], ["C", "2i", 0.3214, 0.2752, 0.9762], ["C", "2i", 0.3265, 0.2131, 0.127], ["C", "2i", 0.3388, 0.1296, 0.4128], ["C", "2i", 0.3986, 0.3827, 0.3226], ["C", "2i", 0.4586, 0.2325, 0.7289], ["C", "2i", 0.5479, 0.8255, 0.1174], ["Cl", "2i", 0.064, 0.7465, 0.3119], ["Cl", "2i", 0.1482, 0.9674, 0.8638], ["Cl", "2i", 0.2326, 0.6316, 0.0208]], "relaxed_in": "r²SCAN+rVV10", "starting_structure": "a measured one from the Crystallography Open Database"}, "values": {"electron_mass_mₑ": "over 50", "electron_masses_by_direction_mₑ": {"at 21° from [1−10]": "over 50", "at 17° from c": "over 50", "at 24° from a": "over 50"}, "electron_density_of_states_mass_mₑ": 11, "effective_density_of_conduction_states_at_300_K_per_cm3": 8.8e+20, "conduction_bottom_at": "zone-boundary point k = (0.5, 0, 0)", "distance_to_the_next_conduction_band_of_its_spin_eV": 0.12, "distance_to_the_conduction_bottom_of_the_other_spin_eV": 4.04, "hole_mass_mₑ": "over 50", "hole_masses_by_direction_mₑ": {"at 8° from [1−10]": 28, "at 21° from [11−1]": "over 50", "at 10° from [101]": "over 50"}, "hole_density_of_states_mass_mₑ": 8.6, "effective_density_of_valence_states_at_300_K_per_cm3": 6.4e+20, "valence_top_at": "zone-boundary point k = (0.5, 0, 0.5)", "distance_to_the_next_valence_band_of_its_spin_eV": 0.14, "distance_to_the_valence_top_of_the_other_spin_eV": 0.55}, "ground_state": {"method": "r²SCAN+rVV10", "program": "dft", "energy_above_hull_meV_per_atom": 57, "magnetic_order": "ferromagnetic", "kind_of_order_is_decided_in_this_method": false}, "notes_on_the_results": {"notes": ["Electrons, whose edge lies at the zone-boundary point k = (0.5, 0, 0): 68 mₑ at 21° from [1−10], 110 at 17° from c and 510 at 24° from a, with a harmonic mean of 120. Their density-of-states mass, that of one band with both spins which would hold as many carriers as all their valleys do, is 10.7 mₑ. At the edge's own wavevector, the next band of its spin lies 0.18 eV higher. Among the states within 0.1 eV of the edge, that vertical distance falls to about 0.12 eV. The other spin's edge lies about 4.04 eV higher.", "Holes, whose edge lies at the zone-boundary point k = (0.5, 0, 0.5): 28.5 mₑ at 8° from [1−10], 99 at 21° from [11−1] and 120 at 10° from [101], with a harmonic mean of 56. Their density-of-states mass, that of one band with both spins which would hold as many carriers as all their valleys do, is 8.64 mₑ. At the edge's own wavevector, the next band of its spin lies 0.21 eV lower. Among the states within 0.1 eV of the edge, that vertical distance falls to about 0.14 eV. The other spin's edge lies about 0.55 eV lower.", "The gap of these bands, 1.15 eV, is well under HSE06's, 2.80, but HSE06 can overstate the gaps of such compounds, so either may be the nearer.", "The remaining notes are on the crystal's structure and ground state.", "The crystal's relaxation moved far from the starting structure.", "Its volume ends 10% smaller and its cell's a ends 9% shorter than in the measured structure from which it began. The calculation leaves out thermal and zero-point expansion.", "The magnetic order is undecided, since the lowest states are too close to rank with confidence."], "on_the_method": {"known_error": "We have no test on magnets or on crystals of molecules or on bands as narrow as its electrons' and holes', whose masses depend strongly on the functional, and whose real carriers often hop as small polarons."}}, "run_times": {"this_property": ["r²SCAN+rVV10 single point with band energies, 5 runs (78 atoms, 72 k-points, spin-polarised): from 93 s (bands at 32 k-points) to 4.7 min (bands at 320 k-points) on 16 vCPUs (Intel Xeon), summing to 14 min.", "BoltzTraP2, band interpolation and Boltzmann transport (78 atoms, 4 bands, 50 irreducible k-points): 3 s on 4 vCPUs (Intel Xeon).", "Together these used 3.6 vCPU-hours."]}}